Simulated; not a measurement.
{"formula": "Ba3Si2As4", "space_group": "C2/c", "property": "point defect", "of": {"defect": "interstitial H"}, "method": {"name": "DD-RSH-CAM supercell at one k-point, with the atoms held where r²SCAN+rVV10 left them after a search in PBEsol, and corrected for its size", "program": "VASP 6.6.1, with our DFT code for the band gap and the permittivities, and pydefect 0.10.1 for the correction", "known_error": "Hydrogen's levels were 0.13 eV from measured ones on average in eight semiconductors."}, "notes": ["Charges from +1 to −1 were calculated, in a supercell of 54 atoms whose images lie 10.9 Å apart. There, at one mean-value k-point, away from Γ, VASP relaxed 14 defect structures with PBEsol, and then, with r²SCAN+rVV10, the best at each charge that the defect held. A relaxation stops, often at its first step in the second functional, once it is predicted to gain under 4 meV more in the first or 8 meV in the second, and that gain is counted. One that runs out of steps may have up to 50 meV left. The size correction (after Kumagai and Oba) uses a static permittivity of 16 to 21 by axis.", "Only its likeliest places were calculated, so a lower one may have been missed. Only the nearest neighbours are listed, so longer bonds may be left out."], "caution": "The crystal's structure or ground state is in some doubt; see the notes after the results.", "structure": {"cell": {"a": 9.566, "b": 17.481, "c": 7.718, "beta": 122.58}, "sites": [["Ba", "4e", 0, 0.0565, 0.25], ["Ba", "4e", 0, 0.5659, 0.25], ["Ba", "4e", 0, 0.8097, 0.25], ["Si", "8f", 0.148, 0.3186, 0.3435], ["As", "8f", 0.2394, 0.4276, 0.2545], ["As", "8f", 0.2455, 0.198, 0.2945]], "relaxed_in": "r²SCAN+rVV10", "starting_structure": "a measured one from the Crystallography Open Database"}, "values": {"host_band_gap_eV": 1.42, "stable_charges": [1, -1], "transition_levels": [{"charges": "+1/-1", "above_valence_band_eV": 0.96, "below_conduction_band_eV": 0.47}]}, "ground_state": {"method": "r²SCAN+rVV10", "program": "our DFT code", "energy_above_hull_meV_per_atom": 0, "magnetic_order": "none"}, "notes_on_the_results": {"notes": ["VASP then ran DD-RSH-CAM on three of the defect's structures and on the perfect cell, with the atoms held. Those are the states that were stable in r²SCAN or might become so, and the hybrid hasn't tested any other charge. The valence-band top is the perfect cell's highest level, moved by r²SCAN's step from its k-point to the true top, and the gap of 1.4 eV is DD-RSH-CAM's by our DFT code. DD-RSH-CAM's share of exact exchange falls from 100% at short range to 12% at long range, which is the inverse of the crystal's electronic permittivity, and is half way between at 0.4 Å.", "As the Fermi level rises through the gap, the defect's charge goes from +1 to −1. (+1/−1) lies 0.96 eV above the valence-band top and 0.47 eV below the conduction-band bottom. It takes more than one electron at once (negative U), and there the charge 0 lies 0.45 eV higher by a hydrogen-like estimate.", "Counting from the valence-band top, the study from r²SCAN+rVV10's energies, in HSE06's gap of 1.3 eV, has (+1/−1) at 0.79 eV. That puts (+1/−1) 0.53 eV below HSE06's conduction-band bottom.", "At a charge of +1, it has 1 As at 1.52 Å. At a charge of −1, it has 4 Ba at 2.55 to 2.69 Å and 3 As at 3.05 to 3.10 Å.", "The remaining notes are on the crystal's structure and ground state.", "At its size, the gap in r²SCAN+rVV10 is typically 20 to 40% too narrow, by our tests, and can be under half the real one."]}, "run_times": {"this_property": ["Our DFT code, r²SCAN DFPT permittivity and Born charges with their ground state (18 atoms, 48 k-points, further k-points of its own for the field's response): 7 s on one H100 GPU.", "Our DFT code, RPA@r²SCAN dielectric matrix at one q-point with its ground state (18 atoms, 1 k-point, 2,269 empty bands, 100 eV screening cutoff): 38 s on 16 vCPUs (AMD EPYC).", "Our DFT code, DD-RSH-CAM single point (18 atoms, 36 k-points): 5.0 min on 32 vCPUs (AMD EPYC).", "Our DFT code, DD-RSH-CAM's screened stand-in single point with band energies (18 atoms, 36 k-points, bands at 4 k-points): 3.6 min on 32 vCPUs (AMD EPYC).", "Our DFT code, r²SCAN single point (18 atoms, 3×3×3 k-mesh): 14 s on 4 vCPUs (AMD EPYC).", "Our DFT code, r²SCAN single point (18 atoms, 80 k-points): 10 s on 16 vCPUs (AMD EPYC).", "Our DFT code, r²SCAN single point with band energies, 4 runs (18 atoms, 3×3×3 k-mesh): from 8 s (bands at 15 k-points) to 19 s (bands at 71 k-points) on 16 vCPUs (AMD EPYC), summing to 46 s.", "Our DFT code, r²SCAN single point with band energies (18 atoms, 36 k-points, bands at 4 k-points): 11 s on 4 vCPUs (AMD EPYC 9R45).", "Our DFT code, HSE06 single point with band energies (18 atoms, 36 k-points, bands at 4 k-points): 2.5 min on 32 vCPUs (AMD EPYC).", "Our DFT code, r²SCAN DFPT Γ-point phonons, permittivity and Born charges with their ground state (18 atoms, 48 k-points, further k-points of its own for the field's response): 9 s on one H100 GPU.", "pydefect, finite-size charge corrections, 16 runs: 2 s each on 4 vCPUs (AMD EPYC), summing to 32 s.", "Its runs, timed or not, include those on the perfect crystal, and the semilocal search for the defect's structures."]}}